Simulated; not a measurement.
{"formula": "Ca9CdO10", "space_group": "C2/m", "property": "point defect", "of": {"defect": "Ca vacancy", "site": ["Ca", "2a", 0, 0, 0]}, "method": {"name": "HSE06 supercell at one k-point, with the atoms held where r²SCAN left them after a search in PBEsol, and corrected for its size", "program": "VASP 6.6.1, with our DFT code for the band gap and the permittivities, and pydefect 0.10.1 for the correction"}, "notes": ["Charges from +2 to −2 were calculated, in a supercell of 60 atoms whose images lie 9.6 Å apart. There, at one mean-value k-point, away from Γ, VASP relaxed 33 defect structures with PBEsol, and then, with r²SCAN, the best at each charge that the defect held. A relaxation stops, often at its first step in the second functional, once it is predicted to gain under 4 meV more in the first or 8 meV in the second, and that gain is counted. One that runs out of steps may have up to 50 meV left. The size correction (after Kumagai and Oba) uses a static permittivity of 14.3. Of three sites it is on the one that is lowest at a charge of −2, by 0.18 and 0.21 eV in PBEsol. Its other charges were started only there, and on another site its levels may differ. Of the five sites that Ca has, only three were calculated.", "At a charge of 0 or above, the vacancy's holes can bond the anions around it in many ways. So further starting structures brought those anions together, or moved one towards the empty site. The most promising new structures, if any, were also relaxed in r²SCAN, and count where it finds them clearly lower. A still lower one isn't ruled out.", "Only the nearest neighbours are listed, so longer bonds may be left out.", "The remaining notes are on the crystal's structure and ground state.", "The gap in r²SCAN is typically 20 to 30% too narrow, by our tests."], "caution": "Some of these results are doubtful; see the notes after them.", "structure": {"cell": {"a": 5.859, "b": 16.909, "c": 5.859, "beta": 109.48}, "sites": [["Ca", "2a", 0, 0, 0], ["Ca", "4g", 0, 0.2006, 0], ["Ca", "4g", 0, 0.4008, 0], ["Ca", "4h", 0, 0.0994, 0.5], ["Ca", "4h", 0, 0.301, 0.5], ["Cd", "2d", 0, 0.5, 0.5], ["O", "4i", 0.2477, 0, 0.7522], ["O", "8j", 0.2481, 0.1006, 0.248], ["O", "8j", 0.2501, 0.1998, 0.75]], "relaxed_in": "r²SCAN", "starting_structure": "a guess, made by putting other elements into another crystal's structure, and relaxing or resizing it with learned potentials"}, "values": {"host_band_gap_eV": 5.09, "stable_charges": null, "transition_levels": [{"charges": "+2/-2", "above_valence_band_eV": null, "below_conduction_band_eV": null}]}, "ground_state": {"method": "r²SCAN", "program": "our DFT code", "energy_above_hull_meV_per_atom": 0, "magnetic_order": "none"}, "notes_on_the_results": {"notes": ["VASP then ran HSE06 on four of the defect's structures and on the perfect cell, with the atoms held. Those are the states that were stable in r²SCAN or might become so, and the hybrid hasn't tested any other charge. The valence-band top is the perfect cell's highest level, moved by r²SCAN's step from its k-point to the true top, and the gap of 5.1 eV is HSE06's by our DFT code.", "The study in r²SCAN has these doubts. The closed shell at a charge of 0 came out unstable beside a stable open one, from whose structure it wasn't started. So a lower form or spin of it may have been missed, and its energy and levels aren't settled. Whether a charge more positive than −1 is stable isn't known, since that turns on an energy that this method can't give. The hybrid ran only on its structures, so a level beside a charge of 0 isn't settled here either.", "As the Fermi level rises through the gap, the defect's charge seems to go from +2 to −2. (+2/−2) isn't settled: at a charge of −1, the search for a trapped hole found only one that has at most a quarter of its orbital on any one atom, and whose depth this method can't give. Such a carrier can still be a small polaron that one atom shares with its neighbours. By r²SCAN or r²SCAN+rVV10, with the self-interaction taken out, most that we examined had over two thirds of their orbital on seven atoms. Whatever that state's energy, the charges 0 and −2 cross 0.50 eV above the valence-band top and 4.59 eV below the conduction-band bottom. The charge of +2 may not be stable at all, since the state at a charge of −1 may lie lower.", "Counting from the valence-band top, the study from r²SCAN's energies, in the same gap, has (+2/+1) at 0.44 eV; (+1/−2) unsettled at 0.65 eV. Not all of that study's levels are settled.", "At a charge of −2, its 6 nearest O (at first 2.38 Å away) move about 0.15 Å outwards. At a charge of +2, one O atom nearby moves 2.0 Å, into the empty site, and then has 2 O at 1.51 Å.", "At a charge of +1, HSE06 leaves a force of 1.9 eV/Å, net of any in the perfect cell, on an atom of a localised state that misses being stable by 0.07 eV, so that state might gain up to some tenths of an eV by relaxing.", "These further numbers aren't settled. By HSE06's own states, at +2, +1, 0 and −2, (+2/−2) lies 0.69 eV above the valence-band top.", "HSE06 often makes so wide a gap too narrow, by a few tenths of an eV or, in the widest, by over 2 eV, so levels may lie further from one edge or both than is given, and one just inside the true gap may be missed."], "on_the_method": {"known_error": "This sort of defect wasn't checked systematically, but donors' levels deeper than 0.1 eV were 0.3 eV from measured ones on average, and anion vacancies' 0.5 eV."}}, "run_times": {"this_property": ["Our DFT code, r²SCAN single point (20 atoms, 40 k-points): 22 s on 4 vCPUs (Intel Xeon).", "Our DFT code, HSE06 single point with band energies (20 atoms, 24 k-points, bands at 4 k-points): 3.2 min on 16 vCPUs (Intel Xeon).", "Our DFT code, r²SCAN single point with band energies (20 atoms, 75 k-points, bands at 4 k-points): 43 s on 4 vCPUs (Intel Xeon).", "Our DFT code, r²SCAN DFPT Γ-point phonons, permittivity and Born charges with their ground state (20 atoms, 40 k-points, further k-points of its own for the field's response): 29 s on 16 vCPUs (AMD EPYC).", "pydefect, finite-size charge corrections, 34 runs: 1 to 5 s each on 4 vCPUs (AMD EPYC), summing to 91 s.", "Its runs, timed or not, include those on the perfect crystal, and the semilocal search for the defect's structures."]}}